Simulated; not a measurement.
{"formula": "Yb2MgReO6", "space_group": "P2_1/c", "property": "Bader charges", "method": {"name": "r²SCAN, with Bader's analysis of the density", "program": "our DFT code", "known_error": "In our tests on over 100 crystals, our DFT code's and VASP's mean charges of an element differed by 0.01 e in the median, and by about 0.3 e at most, in perchlorates, where our DFT code's match a calculation with all the electrons."}, "notes": ["A Bader charge is not an oxidation state: in a salt it's usually smaller, and in an alloy it also counts how the atoms share the space.", "Our own script averages the atoms' charges, and gives any maximum of the density on a bond between two like atoms of a non-metal or metalloid to those atoms.", "The values leave out spin–orbit coupling.", "The remaining notes are on the crystal's structure and ground state.", "r²SCAN binds trivalent Yb too weakly, by about 0.6 eV for each Yb atom beyond its usual error, and divalent YbCl₂ by 0.4, in our tests against measurement. It also puts Yb's filled 4f levels too high, which narrows the gap of a compound of divalent Yb or closes it.", "The magnetic orders were compared without spin–orbit coupling, which is strong on Re, and can change which is lowest.", "r²SCAN can give a metal moments that are too large, or that the real one lacks, and can choose the wrong order."], "caution": "Some of these results are doubtful; see the notes after them.", "structure": {"cell": {"a": 5.305, "b": 5.614, "c": 9.321, "beta": 124.76}, "sites": [["Yb", "4e", 0.2303, 0.0679, 0.7519], ["Mg", "2a", 0, 0, 0], ["Re", "2d", 0.5, 0, 0.5], ["O", "4e", 0.14, 0.193, 0.4413], ["O", "4e", 0.2545, 0.702, 0.4402], ["O", "4e", 0.3696, 0.0412, 0.2551]], "relaxed_in": "r²SCAN", "starting_structure": "a guess, made by putting other elements into another crystal's structure, and relaxing or resizing it with learned potentials"}, "values": {"mean_charges_e": null}, "ground_state": {"method": "r²SCAN", "program": "our DFT code", "energy_above_hull_meV_per_atom": 29, "magnetic_order": "ferrimagnetic"}, "notes_on_the_results": {"notes": ["A run for this analysis departs from the ground state's: a moment differs by 2.13 μB. So one of the two isn't converged, or they are in different states. For that reason its figures, which follow, don't count as the crystal's values.", "Bader charges, in e, as each element's mean: Yb +1.98, Mg +1.76, Re +2.40 and O −1.35.", "The atoms' regions have mean volumes, in Å³, of: Yb 12.5, Mg 4.4, Re 10.4 and O 12.4.", "The remaining notes are on the crystal's structure and ground state.", "With an open 4f shell on Yb, the crystal may really have a gap: in our tests r²SCAN left none in NaYbS₂, to which HSE06 gave 2.2 eV."]}, "run_times": {"this_property": ["Our DFT code, r²SCAN single point with Bader charges (20 atoms, 420 k-points, spin-polarised): 6.6 min on 16 vCPUs (Intel Xeon)."]}}